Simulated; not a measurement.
{"formula": "Ag3UBr2Cl6", "space_group": "C2/m", "property": "relaxed structure and formation energy", "method": {"name": "r²SCAN+U (U = 1 eV on uranium)", "program": "dft", "known_error": "On oxides and halides of Ce and uranium in our tests, it missed measured formation enthalpies by 0.04 eV per atom on average."}, "notes": ["A learned potential took the relaxation's first steps, and DFT finished it. No distortion of lower symmetry was looked for, except any that an order of spins or orbitals brings, so the crystal may be unstable against one.", "The values with spin–orbit coupling rest on a further run, with no atom moved and the spins started along c. All the others leave it out.", "The hull is built from a list of measured and predicted phases of these elements, in the same method. Most of those were relaxed by a learned potential and then loosely by DFT, which in a few left the potential's cell as it was.", "The energies of the metals with a U, and of O₂, F₂ and Cl₂, each have a shift that is fitted to measured formation enthalpies.", "A label such as Ag1 counts that element's sites, in the structure's order.", "Our list of phases has no other structure of this formula, so none was compared.", "The moments on uranium are the spins alone, without the orbital moment, which opposes the spin and is usually as large or larger. The real moments on uranium, and their order, may be quite different, or they may vanish.", "Uranium has no stable isotope, so this crystal is radioactive.", "The formation energy isn't corrected for spin–orbit coupling.", "In our tests on UO₂, CeO₂ and CeF₃, the gap in r²SCAN+U was about 1 to 3 eV too narrow (against the measured gaps in Chen and Kaltsoyannis, J. Phys. Chem. C 126, 11426, 2022; Lukens et al., Chemical Science, 2023; and Itoh et al., Journal of Luminescence, 2009).", "With spin–orbit coupling a gap in r²SCAN+U is usually too narrow, so it needn't be nearer the real one than the gap without.", "r²SCAN+U can choose the wrong magnetic order, or give one to a crystal that really has none."], "caution": "Some of these results are doubtful; see the notes after them.", "structure": {"cell": {"a": 14.445, "b": 7.806, "c": 6.236, "beta": 100.93}, "sites": [["Ag", "2a", 0, 0, 0], ["Ag", "4f", 0.25, 0.25, 0.5], ["U", "2d", 0, 0.5, 0.5], ["Br", "4i", 0.1683, 0, 0.2464], ["Cl", "4i", 0.3746, 0, 0.7398], ["Cl", "8j", 0.0872, 0.2662, 0.7411]], "relaxed_in": "r²SCAN+U (U = 1 eV on uranium)", "before_relaxation": {"source": "a calculated one from the Alexandria database", "space_group": "C2/m", "cell": {"a": 15.033, "b": 7.997, "c": 6.551, "beta": 107.21}, "sites": [["Ag", "2a", 0, 0, 0], ["Ag", "4f", 0.25, 0.25, 0.5], ["U", "2d", 0, 0.5, 0.5], ["Br", "4i", 0.1682, 0, 0.2512], ["Cl", "4i", 0.3875, 0, 0.7286], ["Cl", "8j", 0.0949, 0.2729, 0.7366]]}}, "values": {"formation_energy_eV_per_atom": -1.163, "energy_above_hull_meV_per_atom": 34, "band_gap_eV": 0.85, "gap_is_direct": false, "least_direct_gap_eV": 0.89, "density_g_per_cm3": 4.49, "volume_Å3_per_atom": 28.76, "magnetic_order": "ferromagnetic", "kind_of_order_is_decided_in_this_method": false, "net_moment_μB_per_formula_unit": 1.0, "band_gap_with_spin_orbit_eV": 0.71, "dimensions_of_bonding": 3, "is_polar": false, "nearest_neighbours_Å": {"U–Cl": 2.54, "Ag–Br": 2.62}, "neighbours": {"Ag1": "2 Br at 2.62 Å (180° apart) and 4 Cl at 3.05 Å [AgBr₂Cl₄ octahedron, uneven bonds, angles 83 to 97°]", "Ag2": "2 Br at 2.64 Å and 4 Cl (2 at 2.87 and 2 at 3.02 Å) [AgBr₂Cl₄ octahedron, uneven bonds, angles 76 to 104°]", "U": "6 Cl (4 at 2.54 and 2 at 2.56 Å) [UCl₆ octahedron]", "Br": "3 Ag (1 at 2.62 and 2 at 2.64 Å)", "Cl1": "1 U at 2.56 Å and 2 Ag at 2.87 Å", "Cl2": "1 U at 2.54 Å and 2 Ag at 3.02 and 3.05 Å"}, "shortest_distances_of_other_pairs_Å": {"Ag–Ag": 3.9}, "lowest_mixture_of_other_formulas": [{"formula": "AgUCl6", "space_group": "R-3", "share_of_atoms": 0.667, "formation_energy_eV_per_atom": -1.568, "structure_is_from": "our own calculations"}, {"formula": "AgBr", "space_group": "Fm-3m", "share_of_atoms": 0.333, "formation_energy_eV_per_atom": -0.456, "structure_is_from": "the Materials Project"}], "energy_above_that_mixture_meV_per_atom": 34}, "notes_on_the_results": {"notes": ["Another state ties with parallel spins, which are shown by convention.", "The lowest orders that were compared lie within 1 meV per magnetic atom of each other, so in this method the crystal would order only below about 10 K, if at all, unless other pairs of spins couple more strongly.", "Through its 2 Br and 4 Cl, Ag1 shares corners with 8 Ag (Ag–Br/Cl–Ag 128 to 132°) and 4 U. Through its 2 Br and 4 Cl, Ag2 shares edges with 2 Ag and 2 U, and corners with 4 Ag (Ag–Br/Cl–Ag 128 to 132°). Through its 6 Cl, U shares edges with 4 Ag, and corners with 4 Ag.", "The formation energy is relative to fcc Ag, uranium's fitted energy, solid Br₂ and Cl₂'s fitted energy.", "The magnetic order is undecided, since the lowest states are too close to rank with confidence.", "Occupations of the f shells' natural orbitals, out of 1 for each spin, with U = 1 eV on uranium: U, majority 1.00, 0.26 × 2, 0.24, 0.08 × 3 and minority 0.16 × 2, 0.15, 0.08, 0.07 × 2, 0.00. These 5f orbitals are found without spin–orbit coupling, which would mix them, so the real states are combinations of them.", "The electrons with a U may settle in several states, and this is the lowest that a search found in this cell.", "The band gap is indirect, from the zone-boundary point k = (1, 0, −0.5) to the zone-boundary point k = (0.5, 0.5, −0.5). Both edges of the gap belong to the majority spin. The least direct gap within one spin lies at the zone-boundary point k = (1, 0, −0.5). Here k is in the reciprocal axes of the conventional cell."]}, "run_times": {"relaxation_and_ground_state": ["The learned potential PET-OMat, first guess at the structure, which DFT may not use (12 atoms): 12 s on 4 vCPUs (AMD EPYC).", "r²SCAN+U single point, 9 runs (12 atoms): from 38 s (24 k-points, spin-polarised, light settings) to 93 s (64 k-points, spin-polarised, light settings) on 4 vCPUs (Intel Xeon), summing to 10 min.", "r²SCAN+U single point, 16 runs (spin-polarised): from 8 s (12 atoms, 75 k-points, light settings) to 83 s (24 atoms, 72 k-points) on 16 vCPUs, summing to 7.5 min.", "r²SCAN+U search for the lowest filling of the orbitals, 2 runs (12 atoms, 9 k-points, spin-polarised, light settings): 27 s to 2.2 min each on 4 vCPUs (Intel Xeon).", "r²SCAN+U relaxation, 4 runs (spin-polarised): from 49 s (12 atoms, 60 k-points, 2 steps) to 7.3 min (24 atoms, 15 k-points, 15 steps) on 16 vCPUs (Intel Xeon), summing to 13 min.", "r²SCAN+U single point with band energies, 3 runs (12 atoms, spin-polarised): from 18 s (144 k-points, bands at 31 k-points) to 61 s (144 k-points, bands at 113 k-points) on 16 vCPUs, summing to 1.9 min.", "r²SCAN+U+SOC single point with band energies, 2 runs (12 atoms, 48 k-points): 48 s (bands at 11 k-points) and 4.6 min (with a search for the band edges over many further k-points) on 16 vCPUs (AMD EPYC).", "Together these used 8.3 vCPU-hours."]}}